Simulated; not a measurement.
{"formula": "FeGe", "space_group": "P2_13", "property": "sound speeds, the Debye temperature, and rough estimates of the thermal conductivity", "method": {"name": "Christoffel's equation for sound, starting from the crystal as relaxed in OFR2", "program": "VASP 6.6.1", "in_general": "The elastic constants, from strained cells in the ground state's own method, give the speeds and the Debye temperature. Cahill's model gives the conductivity of a glass, and Slack's formula a rough one for the crystal, with no scattering calculated and the anharmonicity guessed from Poisson's ratio. In our test on 51 measured crystals, with r²SCAN's elastic constants, Slack's was typically off by a factor of 2.6, either way. The ground state's own program gives the stresses. Our own scripts fit the elastic constants to them, and apply the published formulas."}, "values": {"longitudinal_sound_speed_of_a_polycrystal_in_km/s": null, "shear_sound_speed_of_a_polycrystal_in_km/s": null, "Debye_mean_of_the_sound_speeds_in_km/s": null, "highest_sound_speed_in_any_direction_in_km/s": null, "lowest_sound_speed_in_any_direction_in_km/s": null, "acoustic_impedance_of_a_polycrystal_in_MRayl": null, "Debye_temperature_from_the_elastic_constants_in_K": null, "least_lattice_thermal_conductivity_at_300_K_by_Cahill's_model_in_W/(m_K)": null, "lattice_thermal_conductivity_at_300_K_by_Slack's_formula_in_W/(m_K)": null}, "structure": {"cell": {"a": 4.606}, "sites": [["Fe", "4a", 0.1151, 0.1151, 0.1151], ["Ge", "4a", 0.4084, 0.4084, 0.4084]], "relaxed_in": "OFR2", "starting_structure": "a measured one from the Crystallography Open Database"}, "notes_on_the_results": {"notes": ["Sound, from the elastic constants by VASP's OFR2: not settled, since a strained cell's calculation failed."]}, "run_times": {"this_calculation": ["The learned potential PET-OMat, finite-difference Hessian to precondition DFT's relaxation (8 atoms): 10 s on 4 vCPUs (AMD EPYC).", "VASP, OFR2 relaxation in a fixed cell for the elastic constants, unfinished (8 atoms, 15×15×15 k-mesh, spin-polarised): 5.0 h on 32 vCPUs (Intel Xeon).", "Together these used 160 vCPU-hours."]}}